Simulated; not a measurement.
{"formula": "Rh7Bi", "space_group": "Fm-3m", "property": "orbital make-up of the electronic states", "method": {"name": "r²SCAN, with Löwdin's projections of the states", "program": "our DFT code", "known_error": "In our tests on 61 crystals, our DFT code and VASP agreed within 0.05 eV on a centre and 1 point on a share nine times in ten, but another choice of orbitals often changes a share by 10 to 60% of itself, and typically moves a centre by 0.1 eV, or by 0.3 for an early metal's d and 0.7 for a metal's p."}, "notes": ["Our DFT code projects the states on free atoms' orbitals, made orthogonal by Löwdin's method, and our own script averages over energy, so counts and shares are approximate.", "A shell's centre is the mean energy of the middle 80% of its filled states, over all its element's atoms, and its marks are the means around their 10% and 90% points. Its count includes its share of the bonds, so a formally empty shell has one too.", "Energies are from the Fermi level, and states are counted down to −12 eV, or −17 for Bi 6s and Bi 6p. A shell may have gaps between its marks, so its centre is a mean and needn't be a level. Weight in a distant band can pull a mark far out, and the centre too.", "Densities of states are of both spins, and are converged to about 5%, except beside narrow peaks and in dips. Those at the Fermi level are averaged over about 0.1 eV, so beside a steep edge they take in its tail.", "The rest of the states lies in shells that aren't named, such as most elements' outer s, or in no orbital, as between the atoms. Most metals' empty p shells aren't projected on, so their neighbours' counts and shares take in part of that weight.", "These states are calculated without spin–orbit coupling, which would split Bi 6p."], "structure": {"cell": {"a": 7.799}, "sites": [["Rh", "4a", 0, 0, 0], ["Rh", "24d", 0, 0.25, 0.25], ["Bi", "4b", 0.5, 0.5, 0.5]], "relaxed_in": "r²SCAN", "starting_structure": "a calculated one from the Alexandria database"}, "values": {"filled_shells": {"Rh 4d": {"electrons_per_atom": 8.2, "centre_eV": -2.72, "lower_mark_eV": -5.0, "upper_mark_eV": -0.7}, "Bi 6s": {"electrons_per_atom": 1.6, "centre_eV": -11.95, "lower_mark_eV": -12.9, "upper_mark_eV": -3.1}, "Bi 6p": {"electrons_per_atom": 2.9, "centre_eV": -5.22, "lower_mark_eV": -6.7, "upper_mark_eV": -2.8}}, "states_at_the_fermi_level_per_eV_per_atom": 1.06, "mean_states_per_eV_per_atom_in_ranges_from_the_fermi_level": {"−1.5 to 0 eV": 1.43, "−0.3 to 0 eV": 0.98, "0 to 0.3 eV": 1.06, "0 to 1.5 eV": 0.81}, "shares_at_the_fermi_level_percent": {"Rh 4d": 92, "Bi 6s": 1, "Bi 6p": 1, "the rest": 6}, "states_at_the_fermi_level_per_eV_per_atom_of_its_element": {"Rh 4d": 1.12, "Bi 6s": 0.11, "Bi 6p": 0.056}}, "ground_state": {"method": "r²SCAN", "program": "our DFT code", "energy_above_hull_meV_per_atom": 91, "magnetic_order": "none"}, "notes_on_the_results": {"notes": ["Within 1.5 eV of the Fermi level the density of states, per eV and atom and averaged over about 0.1 eV, is highest (2.37) at −1.40 eV. It stays above half of that from −2.03 to −0.48 eV, which reaches beyond those 1.5 eV. Within 1.5 eV of the Fermi level it is lowest (0.31) at +1.05 eV."]}, "run_times": {"this_property": ["Our DFT code, r²SCAN single point with density of states (8 atoms, 8×8×8 k-mesh, 15×15×15 k-mesh for the density of states): 35 s on 4 vCPUs (Intel Xeon)."]}}